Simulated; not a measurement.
{"formula": "C15H14N2OSe", "space_group": "P-1", "property": "effective masses", "method": {"name": "r²SCAN+rVV10 without spin–orbit coupling or phonons, as the bare bands' conductivity masses, averaged over each edge's carriers at 300 K", "program": "The DFT code and BoltzTraP2 26.3.1"}, "notes": ["A carrier's mass is the harmonic mean over directions.", "The distance to the next band is the least at one k-point, among the states within 0.1 eV of the edge.", "Coordinates of k are in the reciprocal axes of the conventional cell."], "caution": "The crystal's structure or ground state is in some doubt; see the notes after the results.", "structure": {"cell": {"a": 7.895, "b": 8.839, "c": 9.656, "alpha": 96.37, "beta": 105.74, "gamma": 96.64}, "sites": [["C", "2i", 0.0134, 0.2067, 0.4425], ["C", "2i", 0.0482, 0.3262, 0.5606], ["C", "2i", 0.0943, 0.0132, 0.3094], ["C", "2i", 0.1245, 0.8417, 0.6835], ["C", "2i", 0.1462, 0.4496, 0.1908], ["C", "2i", 0.1822, 0.0538, 0.8949], ["C", "2i", 0.2078, 0.3493, 0.6657], ["C", "2i", 0.2861, 0.7758, 0.7371], ["C", "2i", 0.305, 0.1357, 0.5444], ["C", "2i", 0.3378, 0.7424, 0.8802], ["C", "2i", 0.3369, 0.2514, 0.6569], ["C", "2i", 0.3886, 0.7361, 0.645], ["C", "2i", 0.4102, 0.3635, 0.164], ["C", "2i", 0.487, 0.6736, 0.9284], ["C", "2i", 0.461, 0.3331, 0.3071], ["H", "2i", 0.0535, 0.6027, 0.4359], ["H", "2i", 0.0376, 0.5, 0.126], ["H", "2i", 0.095, 0.3391, 0.2166], ["H", "2i", 0.1477, 0.1696, 0.8955], ["H", "2i", 0.1618, 0.0078, 0.9907], ["H", "2i", 0.2122, 0.5294, 0.2911], ["H", "2i", 0.2367, 0.4415, 0.7564], ["H", "2i", 0.2594, 0.7684, 0.954], ["H", "2i", 0.3208, 0.0551, 0.897], ["H", "2i", 0.3518, 0.7625, 0.5344], ["H", "2i", 0.397, 0.0578, 0.5308], ["H", "2i", 0.3849, 0.3614, 0.3816], ["H", "2i", 0.4639, 0.2674, 0.7396], ["H", "2i", 0.4737, 0.354, 0.9621], ["O", "2i", 0.2649, 0.4287, 0.105], ["N", "2i", 0.0711, 0.9596, 0.7612], ["N", "2i", 0.1461, 0.115, 0.4364], ["Se", "2i", 0.2232, 0.8727, 0.2501]], "relaxed_in": "r²SCAN+rVV10", "starting_structure": "a measured one from the Crystallography Open Database"}, "values": {"electron_mass_mₑ": 5.5, "electron_masses_by_direction_mₑ": {"at 20° from c": 3.2, "at 24° from the normal to the bc plane": 7.3, "at 6° from the normal to the ac plane": 10}, "electron_density_of_states_mass_mₑ": 5.4, "effective_density_of_conduction_states_at_300_K_per_cm3": 3.1e+20, "conduction_bottom_at": "zone-boundary point k = (0.5, −0.5, 0)", "distance_to_the_next_conduction_band_eV": 0.0, "hole_mass_mₑ": 7.7, "hole_masses_by_direction_mₑ": {"at 14° from the normal to the ab plane": 4.1, "at 15° from a": 10, "at 8° from b": 22}, "hole_density_of_states_mass_mₑ": 7.9, "effective_density_of_valence_states_at_300_K_per_cm3": 5.6e+20, "valence_top_at": "zone-boundary point k = (0, 0, 0.5)", "distance_to_the_next_valence_band_eV": 0.05}, "ground_state": {"method": "r²SCAN+rVV10", "program": "dft", "energy_above_hull_meV_per_atom": 208, "magnetic_order": "none"}, "notes_on_the_results": {"notes": ["The remaining notes are on the crystal's structure and ground state.", "Its volume ends 5% smaller than in the measured structure from which it began. The calculation leaves out thermal and zero-point expansion.", "In our tests on crystals of molecules, so narrow a gap in r²SCAN+rVV10 was typically 25 to 40% narrower than HSE06's, which may itself be too narrow."], "on_the_method": {"known_error": "We have no test on crystals of molecules or on bands as narrow as its electrons' and holes', whose masses depend strongly on the functional, and whose real carriers often hop as small polarons."}}, "run_times": {"this_property": ["r²SCAN+rVV10 single point with band energies, 6 runs (66 atoms, 18 k-points): from 12 s (bands at 50 k-points) to 2.3 min (bands at 320 k-points) on 16 vCPUs, summing to 5.5 min.", "BoltzTraP2, band interpolation and Boltzmann transport (66 atoms, 4 bands, 561 irreducible k-points): 3 s on 4 vCPUs (AMD EPYC).", "Together these used 88 vCPU-minutes."]}}